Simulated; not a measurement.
{"formula": "NaRhF5", "space_group": "C2/c", "property": "electric field gradients and quadrupole couplings", "method": {"name": "r²SCAN", "program": "dft", "known_error": "In our tests on 74 crystals, none a known magnet or with a U, 83 quadrupole couplings lay typically 10% from the measured ones, but small ones can be far off, and in four salts with nearly degenerate d orbitals Fe's Mössbauer splittings were mostly 1.6 to 3 times too large."}, "notes": ["The gradients are for atoms at rest. Vzz is the tensor's principal value of largest size. A coupling is the size of eQVzz/h, for the isotope's tabulated quadrupole moment Q (Stone, IAEA, INDC(NDS)-0833, 2021). A site's number counts its element's sites in the structure's order.", "The gradients are those of the magnetic state, whose order, uneven filling of the orbitals or slight distortion can give a site a gradient or an asymmetry that the structure's symmetry forbids. Where it makes a site's atoms differ, the largest is given. An NQR line leaves out the hyperfine field of that order, which would split it.", "The remaining notes are on the crystal's structure and ground state.", "r²SCAN can choose the wrong magnetic order, or give one to a crystal that really has none."], "caution": "The crystal's structure or ground state is in some doubt; see the notes after the results.", "structure": {"cell": {"a": 9.037, "b": 6.56, "c": 7.502, "beta": 114.86}, "sites": [["Na", "4e", 0, 0.464, 0.25], ["Rh", "4a", 0, 0, 0], ["F", "4e", 0, 0.0956, 0.25], ["F", "8f", 0.0219, 0.2832, 0.9667], ["F", "8f", 0.2279, 0.0297, 0.6234]], "relaxed_in": "r²SCAN", "starting_structure": "a calculated one from the Alexandria database"}, "values": {"sites": {"Na": {"Vzz_1e21_V_per_m2": -0.41, "asymmetry": 0.64, "Vzz_axis": "towards a neighbouring F", "isotope": "23Na", "quadrupole_coupling_size_MHz": 1.03, "highest_NQR_line_MHz": 0.548}, "Rh": {"Vzz_1e21_V_per_m2": -10.4, "asymmetry": 0.65}, "F1": {"Vzz_1e21_V_per_m2": 20.1, "asymmetry": 0.56}, "F2": {"Vzz_1e21_V_per_m2": 17.3, "asymmetry": 0.25}, "F3": {"Vzz_1e21_V_per_m2": 17.5, "asymmetry": 0.49}}}, "ground_state": {"method": "r²SCAN", "program": "dft", "energy_above_hull_meV_per_atom": 1, "magnetic_order": "antiferromagnetic"}, "notes_on_the_results": {"notes": ["The remaining notes are on the crystal's structure and ground state.", "Without a U, the gap in r²SCAN of a compound with moments on an open d shell can be several times too narrow.", "The ground state leaves out spin–orbit coupling, which is strong on Rh, and can change or remove the moments, and with them the order and any gap."]}, "run_times": {"this_property": ["r²SCAN single point with electric field gradients (14 atoms, 192 k-points, spin-polarised): 38 s on 16 vCPUs (Intel Xeon)."]}}